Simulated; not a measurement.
{"formula": "Pd2HfSb", "space_group": "P4/mmm", "property": "electric field gradients and quadrupole couplings", "method": {"name": "r²SCAN", "program": "our DFT code", "known_error": "In our tests on 74 crystals, 83 quadrupole couplings of various elements lay typically 10% from the measured ones, and within 25% four times in five, though small ones can be far off."}, "notes": ["The gradients are for atoms at rest. Vzz is the tensor's principal value of largest size. A coupling is the size of eQVzz/h, for the isotope's tabulated quadrupole moment Q (Stone, IAEA, INDC(NDS)-0833, 2021).", "Spin–orbit coupling is left out, which can move the gradients at and beside Hf and Sb. In our tests it moved some heavy elements' by next to nothing, and Bi's in Bi₂Se₃ by over half.", "The gradient at Pd is what is left of large parts that cancel. In our repeats of gradients over 0.3 × 10²¹ V/m² that passed our other checks, our DFT code's and VASP's sizes differed by over a quarter at 3 of 36 sites of Pd and 12 of 55 of Pt."], "caution": "Some of these results are doubtful; see the notes after them.", "values": {"sites": {"Pd": {"Vzz_1e21_V_per_m2": -7.85, "asymmetry": 0.0, "isotope": "105Pd", "quadrupole_coupling_size_MHz": 125, "highest_NQR_line_MHz": 37.6}, "Hf": {"Vzz_1e21_V_per_m2": 3.67, "asymmetry": 0.0, "isotope": "177Hf", "quadrupole_coupling_size_MHz": 299, "highest_NQR_line_MHz": 64.1}, "Sb": {"Vzz_1e21_V_per_m2": -28.0, "asymmetry": 0.0, "Vzz_axis": "along c (towards a neighbouring Hf)", "isotope": "121Sb", "quadrupole_coupling_size_MHz": 368, "highest_NQR_line_MHz": 110}}}, "structure": {"cell": {"a": 3.557, "c": 5.894}, "sites": [["Pd", "2g", 0, 0, 0.23], ["Hf", "1c", 0.5, 0.5, 0], ["Sb", "1d", 0.5, 0.5, 0.5]], "relaxed_in": "r²SCAN", "starting_structure": "a calculated one from the Alexandria database"}, "ground_state": {"method": "r²SCAN", "program": "our DFT code", "energy_above_hull_meV_per_atom": 155, "magnetic_order": "none"}, "notes_on_the_results": {"notes": ["By Löwdin's projections, Sb's p orbital along the axis of Vzz holds 1.31 electrons, and the two across it 1.09 each on average. These counts move charge from anions to cations, so they compare only between sites with like neighbours, and to about 0.03 electron. In our tests such counts followed large changes of a gradient, but not always those of about 10%.", "At Pd and Hf, a coarser mesh of k-points may change the gradient by up to a quarter, or by 0.04 × 10²¹ V/m² where it is small.", "The remaining notes are on the crystal's structure and ground state.", "Another structure of this formula, one built by analogy with a form of Ni₂HfSb, in space group P6_3/mmc, lies 25 meV per atom below the crystal."]}, "run_times": {"this_property": ["Our DFT code, r²SCAN single point with electric field gradients (4 atoms, 13,312 k-points): 32 s on 16 vCPUs (Intel Xeon).", "Our DFT code, r²SCAN single point with electric field gradients (4 atoms, 5,120 k-points): 56 s on 4 vCPUs (Intel Xeon).", "Our DFT code, r²SCAN single point (4 atoms, 2,704 k-points): 69 s on 4 vCPUs (Intel Xeon).", "Together these used 17 vCPU-minutes."]}}